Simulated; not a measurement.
{"formula": "Zr6Co2Au", "space_group": "Immm", "property": "altermagnetism and spin splitting", "method": {"name": "r²SCAN", "program": "dft", "known_error": "Its classing of a given order agreed with a second analysis for all 137 antiferromagnets in our tests, so it is as sure as the calculated order and structure."}, "notes": ["The values leave out spin–orbit coupling.", "The remaining notes are on the crystal's structure and ground state.", "r²SCAN puts the magnetic metals Cr, Fe and Co too low in energy beside many of their compounds, so one that has been made can seem unstable, most of all where that element is among its competing phases."], "caution": "The crystal's structure or ground state is in some doubt; see the notes after the results.", "values": {"is_altermagnet": false, "largest_spin_moment_within_a_sphere_μB": 0.3}, "structure": {"cell": {"a": 8.308, "b": 8.6, "c": 9.862}, "sites": [["Zr", "8l", 0, 0.3015, 0.2316], ["Zr", "8m", 0.1922, 0, 0.1709], ["Zr", "8n", 0.3025, 0.3123, 0], ["Co", "4g", 0, 0.158, 0], ["Co", "4i", 0, 0, 0.3723], ["Au", "2b", 0, 0.5, 0.5], ["Au", "2d", 0.5, 0, 0.5]], "relaxed_in": "r²SCAN", "starting_structure": "a calculated one from the Alexandria database"}, "ground_state": {"method": "r²SCAN", "program": "dft", "energy_above_hull_meV_per_atom": 69, "magnetic_order": "antiferromagnetic"}, "notes_on_the_results": {"notes": ["In the calculated order, spins are parallel out to 5.88 Å, and opposed in half of the Co1–Co1 pairs at 6.64 Å and in half at 7.75 Å. An element's sites are numbered as they come in the structure. The real crystal's pattern can be another.", "It isn't an altermagnet, since a translation takes one spin's atoms to the other's, which makes the two spins' bands the same at every k-point. None of the orders that were searched is one.", "The remaining notes are on the crystal's structure and ground state.", "DFT often gives a metal weak moments that the real one lacks, so this one's may not be real.", "Spin–orbit coupling takes the ground state's largest spin moment from 0.27 to 0.14 μB."]}}